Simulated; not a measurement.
{"formula": "YTaO4", "space_group": "P2_1/c", "property": "Seebeck coefficient against doping and temperature", "of": {"carriers": "holes"}, "method": {"name": "Boltzmann equation at a constant relaxation time, on HSE06's bands with spin–orbit coupling, as our own script fitted them to its levels and r²SCAN's", "program": "The DFT code and BoltzTraP2 26.3.1", "known_error": "In our only tests with gaps over 1 eV in r²SCAN, on three oxides and TiCoSb, whose gaps reach 2.2 eV, it fell short of all 14 measured coefficients, typically by a third."}, "notes": ["BoltzTraP2 interpolated the bands from 284 k-points that symmetry leaves distinct, and misses further points near the edges by about 2 meV.", "Each mass is that of one parabolic band with as many holes and the same conductivity or Seebeck coefficient.", "The values without an axis are for grains of all orientations side by side. In so low a symmetry the axes are the conductivity's principal ones, which are found anew at each doping and temperature.", "While one sign of carrier conducts, the coefficient depends on how the relaxation time changes with energy, and not on its length. The second set of values has scattering in proportion to the density of states, which in doped crystals missed measurements by more, nearly always falling short, and sometimes had the wrong sign.", "Doping only moves the Fermi level in the static crystal's bands, which is crude at 10²¹ per cm³. Phonon drag and polarons are left out, and whether the crystal can be so doped or so heated isn't calculated.", "The remaining notes are on the crystal's structure and ground state.", "In a wide-gap oxide of Ti, V, Nb, Ta, Mo or W, the gap in r²SCAN is typically 0 to 15% below the measured edge of absorption, by our tests."], "caution": "Some of these results are doubtful; see the notes after them.", "structure": {"cell": {"a": 7.515, "b": 5.311, "c": 7.542, "beta": 98.26}, "sites": [["Y", "4e", 0.146, 0.2218, 0.3897], ["Ta", "4e", 0.336, 0.7295, 0.1856], ["O", "4e", 0.1112, 0.5127, 0.1705], ["O", "4e", 0.1743, 0.0014, 0.1195], ["O", "4e", 0.3317, 0.6278, 0.9365], ["O", "4e", 0.4336, 0.0976, 0.8097]], "relaxed_in": "r²SCAN", "starting_structure": "a calculated one from the Alexandria database"}, "values": {"net_doping_per_cm3": [1e+18, 1e+19, 1e+20, 1e+21], "seebeck_coefficient_microvolt_per_K": {"300 K": [702, 504, 310, 143], "600 K": [819, 621, 424, 234], "900 K": [868, 670, 472, 276]}, "seebeck_coefficient_with_scattering_by_density_of_states_microvolt_per_K": {"300 K": [622, 424, 227, 50], "600 K": [736, 538, 341, 154], "900 K": [804, 605, 408, 216]}, "seebeck_coefficient_by_axis_microvolt_per_K": {"best conducting": {"300 K": [681, 483, 288, 121], "600 K": [797, 599, 401, 213], "900 K": [851, 653, 455, 260]}, "second": {"300 K": [746, 548, 354, 179], "600 K": [848, 650, 452, 258], "900 K": [884, 686, 488, 290]}, "third": {"300 K": [721, 523, 325, 148], "600 K": [831, 633, 435, 245], "900 K": [880, 682, 484, 288]}}, "conductivity_over_relaxation_time_1e18_per_ohm_m_s": {"300 K": [0.0091, 0.09, 0.87, 6.5], "600 K": [0.0048, 0.048, 0.48, 4.3], "900 K": [0.0035, 0.035, 0.35, 3.3]}, "conductivity_over_relaxation_time_by_axis_1e18_per_ohm_m_s": {"best conducting": {"300 K": [0.017, 0.17, 1.6, 11], "600 K": [0.0075, 0.074, 0.73, 6.3], "900 K": [0.0049, 0.049, 0.49, 4.5]}, "second": {"300 K": [0.0067, 0.067, 0.67, 6.1], "600 K": [0.0049, 0.049, 0.49, 4.7], "900 K": [0.0039, 0.039, 0.39, 3.8]}, "third": {"300 K": [0.0037, 0.037, 0.36, 2.9], "600 K": [0.0022, 0.022, 0.22, 2.0], "900 K": [0.0017, 0.017, 0.17, 1.6]}}, "fermi_level_below_the_valence_band_top_eV": {"300 K": [-0.15, -0.09, -0.03, 0.04], "600 K": [-0.38, -0.26, -0.14, -0.02], "900 K": [-0.63, -0.45, -0.27, -0.09]}, "conductivity_mass_in_electron_masses": {"300 K": [3.1, 3.1, 3.2, 4.3], "600 K": [5.8, 5.8, 5.9, 6.5], "900 K": [8.0, 8.0, 8.1, 8.5]}, "seebeck_mass_in_electron_masses": {"300 K": [5.0, 5.1, 5.1, 5.7], "600 K": [6.2, 6.2, 6.3, 6.4], "900 K": [6.1, 6.1, 6.1, 6.0]}, "highest_power_factor_over_relaxation_time_1e10_W_per_m_K2_s": {"300 K": 13, "600 K": 24, "900 K": 25}, "doping_at_that_power_factor_per_cm3": {"300 K": 8e+20, "600 K": 1e+21, "900 K": 1e+21}, "seebeck_coefficient_at_that_power_factor_microvolt_per_K": {"300 K": 159, "600 K": 234, "900 K": 276}, "gap_of_these_bands_eV": 5.37}, "ground_state": {"method": "r²SCAN", "program": "dft", "energy_above_hull_meV_per_atom": 21, "magnetic_order": "none"}, "notes_on_the_results": {"notes": ["The bands are r²SCAN's, corrected by a fit to HSE06's own levels at 38 k-points. Near the edges the fit misses a point that is left out of it by about 4 meV, on average.", "The bands have a gap of 5.37 eV, against a gap of 4.27 eV in r²SCAN with spin–orbit coupling.", "Within 0.3 eV of their top, the valence bands have maxima at the zone-boundary point k = (0.5, 0, 0) (one valley), at a point near k = (0, 0.13, 0) (2 valleys, 0.03 eV lower), at a point near k = (0.1, 0, −0.15) (2 valleys, 0.07 eV lower), at a point near k = (0, 0.24, 0) (2 valleys, 0.09 eV lower) and further off at other points. Here k is in the reciprocal axes of the conventional cell. Valleys with a barrier of under 15 meV between them count as one.", "The highest power factor is sought among the dopings of 10¹⁷ to 10²¹ per cm³ that give the coefficient the carriers' own sign, and leave the Fermi level within 0.5 eV of the gap. At 600 and 900 K it is still rising at one of those limits.", "The remaining notes are on the crystal's structure and ground state.", "The crystal lies 21 meV per atom above another structure of this formula, a measured one (COD 1535553) in space group P2/c."]}, "run_times": {"this_property": ["r²SCAN+SOC single point with band energies, 8 runs (24 atoms, 32 k-points): from 17 s (bands at 8 k-points) to 76 s (bands at 65 k-points) on 16 vCPUs, summing to 5.0 min.", "Gaussian-process model of a hybrid's correction to the bands, 3 runs: 2 to 3 s each on 4 vCPUs (Intel Xeon), summing to 8 s.", "HSE06+SOC single point with band energies, 4 runs (24 atoms, 18 k-points, light settings): from 55 s (bands at 6 k-points) to 1.9 min (bands at 9 k-points) on 32 vCPUs (AMD EPYC), summing to 5.7 min.", "BoltzTraP2, band interpolation and Boltzmann transport (24 atoms, 23 bands, 284 irreducible k-points): 9 s on 4 vCPUs (Intel Xeon).", "BoltzTraP2, band interpolation and search for valleys (24 atoms, 23 bands, 284 irreducible k-points): 3 s on 4 vCPUs (Intel Xeon).", "Together these used 4.4 vCPU-hours."]}}